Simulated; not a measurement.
{"formula": "La6Rh2Sn", "space_group": "C2/m", "property": "optical response and colour of a metal", "method": {"name": "r²SCAN", "program": "dft", "known_error": "In our tests on 21 metals, its reflectance near 633 nm missed the measured one by 4 percentage points in the median, but by 19 to 28 in copper, TiN and AuAl₂, and in an earlier test by 38 in VN."}, "notes": ["The spectrum is that of independent particles, without local fields or spin–orbit coupling. The free electrons' damping isn't calculated, but taken as 0.1 eV. The transitions between bands are smeared by 0.1 eV, and their lifetimes, which would smooth peaks and dips, are left out.", "A reflectance is a flat surface's at normal incidence, and the colour is that of its mirror reflection in daylight. They and ε are means over polarisations. The film is free-standing and has that mean ε, and the sunlight is AM1.5G. The sphere is far smaller than the wavelength, and a value for a range is a mean over photon energy.", "r²SCAN misplaces the f levels of La, so the transitions from or to them are unreliable.", "The lowest plasmon is taken as the first energy at which ε₁ rises through zero with an ε₂ under 2, or under 5 if that zero is sharp. The strongest peak of energy loss can lie far higher. Over 8 eV ε₁ often grazes zero, so the plasmon can be many eV wide, and another zero could have counted. Its energy hasn't been tested against measurement."], "values": {"unscreened_plasma_energy_of_free_electrons_eV": 2.86, "least_unscreened_plasma_energy_over_polarisations_eV": 2.69, "polarisation_of_plasmon_and_onset": "in the direction in which the crystal conducts best", "lowest_plasmon_eV": 10.99, "interband_onset_eV": null, "reflectance_percent": {"450 nm": 52, "550 nm": 55, "633 nm": 58, "650 nm": 58}, "permittivity_at_633_nm": {"ε1": -2.5, "ε2": 22}, "interband_ε2": {"0.5 eV": 63, "0.75 eV": 53, "1 eV": 40, "1.25 eV": 27, "1.5 eV": 24, "2 eV": 21, "3 eV": 14, "5 eV": 7.5}, "plasmonic_quality_−ε1/ε2_at_633_nm": 0.11, "colour_CIELAB": {"L*": 79, "a*": 1, "b*": 3, "C*": 3}, "sunlight_absorbed_by_an_opaque_piece_percent": 41, "daylight_through_a_10_nm_film_percent": 24, "width_of_hyperbolic_range_eV": 0.0, "absorption_of_a_small_sphere_in_water_um2_per_um3": {"400 to 700 nm": 16, "700 to 1350 nm": 5.2}, "mean_interband_ε2_from_800_to_2500_nm": 40}, "structure": {"cell": {"a": 11.052, "b": 5.155, "c": 9.402, "beta": 95.9}, "sites": [["La", "4i", 0.0846, 0, 0.3608], ["La", "4i", 0.3023, 0, 0.888], ["La", "4i", 0.3956, 0, 0.3334], ["Rh", "4i", 0.2589, 0, 0.6187], ["Sn", "2a", 0, 0, 0]], "relaxed_in": "r²SCAN", "starting_structure": "a calculated one from the Alexandria database"}, "ground_state": {"method": "r²SCAN", "program": "dft", "energy_above_hull_meV_per_atom": 90, "magnetic_order": "none"}, "notes_on_the_results": {"notes": ["The free electrons' plasma energy is 2.86 eV (3.1 along b, 2.8 at 18° from a and 2.7 at 12° from c). The plasmon is given for light polarised in the direction in which the crystal conducts best. That polarisation's ε₁ first rises through zero at 1.42 eV, but with an ε₂ of 23 that is too damped to count as a plasmon. The lowest zero that is sharp, or has little loss, is the plasmon at 10.99 eV.", "For light polarised in the direction in which the crystal conducts best, the ε₂ of the transitions between bands is already over 1 at 0.3 eV, the lowest energy that is looked at, so no onset is given. A clear window, in which it stays under 1 just above the plasmon, is looked for only where the plasmon lies under 5 eV.", "At 633 nm, by axis, ε is −7.7 + 21i at 30° from c, −0.26 + 23i along b and 0.55 + 22i at 24° from a. Depending on the polarisation, the reflectance runs from 55 to 62%, a contrast of 8 points by the unrounded values.", "The absorption of a small sphere of it in water has no strong, clear peak between 0.5 and 5 eV, but rises to 72 μm² per μm³ by 5 eV. The sphere's plasmon needs ε₁ near −3.5 and a small ε₂.", "From 1.24 eV to 2.09 eV, ε₁ is negative for one polarisation and positive for another, and that is the widest of several such stretches. But to count as hyperbolic it has to be larger in size than ε₂ in both, and no such range is 0.05 eV wide. Within that stretch it comes nearest at 1.48 eV, where ε is −8.6 + 31i nearly perpendicular to the ab plane and 5.9 + 22i at 9° from a."]}, "run_times": {"this_property": ["r²SCAN single point with independent-particle optics (9 atoms, 240 k-points, 213 bands, k·p interpolation between the k-points): 2.9 min on 4 vCPUs (AMD EPYC)."]}}